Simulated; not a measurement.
{"formula": "BaPdGa", "space_group": "C2/m", "property": "orbital make-up of the electronic states", "method": {"name": "r²SCAN, with Löwdin's projections of the states", "program": "our DFT code", "known_error": "In our tests on 61 crystals, our DFT code and VASP agreed within 0.05 eV on a centre and 1 point on a share nine times in ten, but another choice of orbitals often changes a share by 10 to 60% of itself, and typically moves a centre by 0.1 eV, or by 0.3 for an early metal's d and 0.7 for a metal's p."}, "notes": ["Our DFT code projects the states on free atoms' orbitals, made orthogonal by Löwdin's method, and our own script averages over energy, so counts and shares are approximate.", "A shell's centre is the mean energy of the middle 80% of its filled states, over all its element's atoms, and its marks are the means around their 10% and 90% points. Its count includes its share of the bonds, so a formally empty shell has one too.", "Energies are from the Fermi level, and states are counted down to −12 eV, or −17 for Ba 5p, Ga 4s and Ga 4p. A shell may have gaps between its marks, so its centre is a mean and needn't be a level. Weight in a distant band can pull a mark far out, and the centre too.", "Densities of states are of both spins, and are converged to about 5%, except beside narrow peaks and in dips. Those at the Fermi level are averaged over about 0.1 eV, so beside a steep edge they take in its tail.", "The rest of the states lies in shells that aren't named, such as most elements' outer s, or in no orbital, as between the atoms. Most metals' empty p shells aren't projected on, so their neighbours' counts and shares take in part of that weight.", "The empty d shell of Ba is projected on for the shares, and not for the counts.", "The d shell of Ba is wide enough to take in part of the neighbours' states, so its weight at the Fermi level can be too high.", "These states are calculated without spin–orbit coupling, which would split Ba 5p."], "caution": "The crystal's structure or ground state is in some doubt; see the notes after the results.", "structure": {"cell": {"a": 12.681, "b": 4.446, "c": 6.014, "beta": 102.02}, "sites": [["Ba", "4i", 0.1076, 0, 0.3067], ["Pd", "4i", 0.2058, 0, 0.8668], ["Ga", "4i", 0.3833, 0, 0.176]], "relaxed_in": "r²SCAN", "starting_structure": "a calculated one from the Open Quantum Materials Database"}, "values": {"filled_shells": {"Ba 5p": {"electrons_per_atom": 6.0, "centre_eV": -13.95, "lower_mark_eV": -14.2, "upper_mark_eV": -13.7}, "Pd 4d": {"electrons_per_atom": 9.4, "centre_eV": -3.14, "lower_mark_eV": -4.4, "upper_mark_eV": -2.2}, "Ga 4s": {"electrons_per_atom": 1.5, "centre_eV": -6.0, "lower_mark_eV": -7.3, "upper_mark_eV": -2.0}, "Ga 4p": {"electrons_per_atom": 2.5, "centre_eV": -1.78, "lower_mark_eV": -5.2, "upper_mark_eV": -0.2}}, "states_at_the_fermi_level_per_eV_per_atom": 0.52, "mean_states_per_eV_per_atom_in_ranges_from_the_fermi_level": {"−1.5 to 0 eV": 0.52, "−0.3 to 0 eV": 0.57, "0 to 0.3 eV": 0.52, "0 to 1.5 eV": 0.59}, "shares_at_the_fermi_level_percent": {"Ga 4p": 50, "Ba 5d": 26, "Pd 4d": 12, "Ga 4s": 3, "the rest": 9}, "states_at_the_fermi_level_per_eV_per_atom_of_its_element": {"Ba 5d": 0.4, "Pd 4d": 0.18, "Ga 4s": 0.047, "Ga 4p": 0.79}}, "ground_state": {"method": "r²SCAN", "program": "our DFT code", "energy_above_hull_meV_per_atom": 28, "magnetic_order": "none"}, "notes_on_the_results": {"notes": ["Within 1.5 eV of the Fermi level the density of states, per eV and atom and averaged over about 0.1 eV, is highest (0.75) at the upper end of that range. Within 1.5 eV of the Fermi level it is lowest (0.38) at −0.70 eV.", "The remaining notes are on the crystal's structure and ground state.", "The crystal lies 28 meV per atom above another structure of this formula, one from Alexandria in space group P2_13."]}, "run_times": {"this_property": ["Our DFT code, r²SCAN single point with density of states, 2 runs (6 atoms, 486 k-points, 2,816-point k-mesh for the density of states): 26 to 36 s each on 16 vCPUs (AMD EPYC).", "Of these, the runs added for the analysis of the shells (methods run: r²SCAN) used 9.6 vCPU-minutes.", "Of these, the runs added for the analysis of the Fermi level (methods run: r²SCAN) used 6.9 vCPU-minutes.", "A calculation may also rest on runs that weren't added for it."]}}